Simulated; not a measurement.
{"material": "amorphous SiO₂/largely crystalline HfO₂ with an oxide layer of 50% In and 50% Nb", "family": "dipole layers between amorphous silica and largely crystalline hafnia", "design": {"dopant": "Nb", "codopant": "In", "share": 50}, "added_cations_1e14_per_cm2": {"In": 3.63, "Nb": 3.63}, "method": "Learned potentials made this structure. NEP89 quenched the two films, and PET-MAD relaxed them, and then, with every mass set to 25 u, melted the middle of the stack at 5000 K, held it at 3200 K for 4.5 ps, cooled it to 1400 K in 9 ps and then to 100 K, and relaxed it. r²SCAN at 500 eV (PAW, Γ point, dipole correction) then relaxed it for up to 12 steps, towards 0.12 eV/Å. Atoms tagged 0 stayed where the potentials put them, and those tagged 2 moved as one body. The undoped stacks' and crystalline oxides' values were calculated beforehand in the DFT code, with the same PAW files. A threshold shift is the vacuum step of a blank, which is the same stack with a layer of HfO₂, less this stack's.", "check_against_measurements": "This method missed its check: for six elements, differences between mean shifts were 0.32 V off, where 0.25 was allowed and predicting no change gives 0.44. That supports a large change's direction, and not its size. The other quantities are unchecked. No measured shift was compared for In. No measured shift was compared for Nb.", "limits": "There is no silicon channel, gate metal or fixed charge, and the layer was put at the interface by hand. The potentials have no explicit long-range electrostatics. PET-MAD's energies favour large dipoles more than r²SCAN's do, so it probably exaggerates differences between layers. The slab's free faces can set its gap. The melt's height is fixed by an assumed volume for each oxide, which the added thickness mostly repeats.", "note": "This is one small glass. Its step scatters from glass to glass by 0.6 to 1.2 V, depending on the layer, so only the mean of many is a prediction. A state's shares are as the DFT code divides it among the atoms, and another division would give other shares.", "zero_of_the_shifts": "The blank only adds HfO₂ to HfO₂, which should shift nothing, yet its vacuum step lies 0.26 ± 0.05 V from that of the stack with no layer, for an unknown cause. So the zero of these shifts is unsure by about that much, and those from the blank were mostly more negative than the measured ones. This layer's mean shift is negative from the blank and positive from the stack with no layer, so the calculation doesn't show which way it moves a threshold.", "threshold_shift_of_all_cells_V": {"mean": -0.036, "standard_error": 0.068, "cells": 126, "mean_from_the_stack_with_no_layer": 0.229}, "r2SCAN": {"vacuum_step_hafnia_less_silica_eV": -2.396, "slab_gap_eV": 2.853, "highest_filled_state_shares": {"O": 0.94, "Si": 0.0, "Hf": 0.03, "Nb": 0.0, "In": 0.02}, "lowest_empty_state_shares": {"O": 0.45, "Si": 0.0, "Hf": 0.06, "Nb": 0.22, "In": 0.26}, "threshold_shift_V": 1.342, "largest_force_left_eV_per_angstrom": 0.058, "dopants": {"In": {"effective_coordination_number": 4.58, "oxygen_bond_angstrom": 2.133, "share_of_its_oxygens_on_Si": 0.22, "share_of_its_oxygens_on_Hf": 0.72}, "Nb": {"effective_coordination_number": 4.89, "oxygen_bond_angstrom": 1.93, "share_of_its_oxygens_on_Si": 0.11, "share_of_its_oxygens_on_Hf": 0.68}}, "Si_O_Si_bridges": 43, "oxygens_on_one_Si": 10, "O_O_bonds": 0}, "structure_from_the_learned_potentials": {"cell_angstrom": [10.5, 10.5, 30.0], "elements": "O Si O O O Si Si Si Si O O Si O O Si O O Si O O O Si O O O O O Si Si Si O O O O O Si O Si O Si O O O Si Si O O O Si Si O O Si O Si O O O O O O Si O O Si O O O O O O Si Hf O O Hf O Hf O Hf O O Hf O Hf O O O O O Hf Hf Hf O O Hf O O O Hf O Hf O Hf O O O O Hf Hf Hf Hf O Hf O O O Hf O O O O O Hf O Hf O O O O Hf O O O O Hf O O O O O Hf O O O O O O Nb In O O Nb O O O Nb Nb O In O In O O O O O In", "tags": "000101101000011110101101111000110100010111000001100111101000011001010111222211211122221111112221221122221111221112222112212122111112211121222211111111111111111111111111", "positions_angstrom": [[9.705, 2.914, 5.549], [5.353, 4.503, 6.96], [2.316, 9.972, 6.074], [3.846, 3.903, 11.125], [0.91, 6.389, 7.89], [9.875, 6.959, 13.692], [7.321, 1.531, 15.591], [0.956, 6.766, 6.29], [1.774, 7.276, 11.83], [6.154, 0.969, 8.155], [7.594, 1.298, 5.987], [10.492, 2.656, 8.699], [0.578, 3.699, 7.604], [5.642, 7.792, 9.755], [4.915, 3.528, 9.933], [1.638, 7.378, 10.224], [2.331, 10.25, 10.472], [9.18, 1.547, 6.326], [5.363, 10.322, 10.46], [6.654, 5.392, 6.58], [9.756, 5.374, 14.088], [2.492, 10.146, 12.108], [1.204, 1.643, 9.077], [1.159, 0.295, 12.775], [6.76, 5.212, 13.496], [4.432, 9.106, 19.001], [8.699, 4.312, 11.706], [7.882, 5.614, 7.586], [3.874, 9.891, 6.61], [2.011, 6.292, 9.075], [0.258, 7.13, 12.377], [7.438, 6.196, 10.713], [5.508, 2.968, 6.443], [2.588, 5.914, 12.161], [10.183, 0.298, 5.976], [0.75, 9.684, 6.539], [4.953, 0.424, 5.908], [7.248, 7.436, 9.688], [9.308, 1.839, 7.924], [2.39, 4.549, 11.306], [10.258, 10.485, 10.58], [1.076, 3.809, 11.946], [0.666, 5.363, 5.467], [6.073, 1.426, 6.59], [3.725, 6.947, 6.773], [9.153, 5.271, 6.741], [5.13, 4.514, 8.581], [1.994, 4.846, 9.747], [10.043, 3.395, 11.562], [10.303, 4.247, 6.283], [4.221, 5.457, 6.315], [9.938, 3.385, 9.959], [1.032, 0.079, 9.537], [9.193, 10.13, 13.14], [7.605, 4.608, 10.474], [3.804, 10.355, 8.174], [9.721, 1.993, 12.25], [2.442, 7.147, 5.837], [4.506, 8.368, 6.536], [0.769, 9.697, 8.172], [0.193, 8.203, 6.073], [6.015, 8.935, 10.919], [8.001, 2.955, 15.031], [7.91, 7.113, 8.236], [4.909, 0.551, 9.124], [2.511, 8.547, 12.456], [7.689, 4.542, 8.807], [4.411, 2.05, 9.542], [3.37, 6.848, 8.369], [3.749, 0.369, 12.729], [2.934, 4.7, 17.085], [10.163, 0.433, 12.16], [0.84, 6.5, 24.094], [0.832, 2.498, 22.526], [0.84, 5.023, 22.71], [4.338, 1.246, 24.107], [7.638, 0.756, 18.959], [4.547, 2.816, 16.908], [2.59, 5.35, 24.526], [0.836, 2.408, 20.418], [4.268, 3.617, 19.005], [9.272, 8.635, 17.041], [6.087, 3.909, 23.0], [6.09, 0.098, 24.533], [0.836, 1.243, 24.106], [7.836, 10.277, 22.712], [7.724, 6.253, 18.636], [2.61, 3.618, 20.895], [2.573, 6.374, 20.732], [8.587, 0.561, 15.972], [6.073, 4.9, 19.097], [4.278, 2.23, 20.433], [7.838, 6.499, 24.097], [4.335, 7.747, 22.519], [0.838, 10.278, 22.705], [9.603, 5.032, 18.891], [2.587, 2.54, 24.481], [7.833, 2.5, 22.521], [3.4, 0.942, 16.563], [0.578, 7.425, 16.977], [6.09, 7.789, 24.474], [7.837, 1.248, 24.105], [4.339, 10.274, 22.718], [2.588, 3.908, 23.005], [7.399, 8.773, 18.798], [6.063, 1.043, 20.91], [2.563, 8.893, 20.878], [6.455, 0.738, 14.486], [6.088, 9.161, 23.002], [9.587, 9.164, 22.991], [8.845, 9.362, 14.906], [2.565, 4.96, 19.207], [7.614, 6.021, 15.979], [4.339, 6.494, 24.102], [2.582, 7.792, 24.472], [9.58, 2.544, 24.483], [7.834, 7.749, 22.512], [0.949, 7.743, 20.385], [4.21, 6.204, 18.837], [9.589, 5.354, 24.524], [4.337, 5.023, 22.711], [4.815, 1.096, 18.778], [9.588, 7.795, 24.462], [4.256, 7.587, 20.402], [4.335, 2.496, 22.521], [2.587, 9.16, 22.997], [6.068, 6.393, 20.56], [9.975, 5.781, 17.091], [1.097, 6.463, 18.784], [6.092, 8.913, 20.919], [7.823, 7.482, 20.409], [9.589, 0.1, 24.522], [6.088, 5.348, 24.525], [9.562, 8.894, 20.7], [2.445, 1.25, 19.856], [7.925, 2.326, 20.346], [2.583, 0.098, 24.525], [6.114, 3.573, 20.769], [7.838, 5.027, 22.709], [0.84, 7.749, 22.508], [6.085, 2.54, 24.476], [9.586, 3.911, 23.006], [5.546, 7.497, 17.21], [0.973, 9.098, 18.491], [10.493, 7.882, 14.934], [6.34, 3.633, 10.728], [4.32, 2.986, 15.029], [8.394, 7.59, 13.604], [7.323, 7.583, 17.089], [6.222, 7.254, 13.771], [9.554, 3.567, 20.9], [4.646, 6.461, 14.9], [4.063, 6.189, 16.605], [7.064, 8.596, 15.458], [6.354, 1.99, 16.799], [9.85, 1.214, 19.895], [8.035, 4.77, 14.654], [6.048, 10.299, 19.472], [7.912, 3.757, 18.906], [9.421, 10.004, 18.757], [9.58, 6.379, 20.397], [4.407, 1.037, 14.465], [5.631, 8.578, 12.413], [7.643, 8.8, 10.514], [2.559, 7.398, 16.602], [0.801, 3.795, 18.947], [5.551, 4.724, 17.132], [2.87, 10.346, 18.259]]}, "structure_after_r2SCAN": {"cell_angstrom": [10.5, 10.5, 30.0], "elements": "O Si O O O Si Si Si Si O O Si O O Si O O Si O O O Si O O O O O Si Si Si O O O O O Si O Si O Si O O O Si Si O O O Si Si O O Si O Si O O O O O O Si O O Si O O O O O O Si Hf O O Hf O Hf O Hf O O Hf O Hf O O O O O Hf Hf Hf O O Hf O O O Hf O Hf O Hf O O O O Hf Hf Hf Hf O Hf O O O Hf O O O O O Hf O Hf O O O O Hf O O O O Hf O O O O O Hf O O O O O O Nb In O O Nb O O O Nb Nb O In O In O O O O O In", "tags": "000101101000011110101101111000110100010111000001100111101000011001010111222211211122221111112221221122221111221112222112212122111112211121222211111111111111111111111111", "positions_angstrom": [[9.705, 2.914, 5.549], [5.353, 4.503, 6.96], [2.316, 9.972, 6.074], [3.853, 3.931, 11.121], [0.91, 6.389, 7.89], [9.753, 6.988, 13.645], [7.102, 1.573, 15.533], [0.956, 6.766, 6.29], [1.717, 7.251, 11.834], [6.154, 0.969, 8.155], [7.594, 1.298, 5.987], [10.492, 2.656, 8.699], [0.578, 3.699, 7.604], [5.645, 7.741, 9.764], [4.916, 3.53, 9.927], [1.609, 7.358, 10.23], [2.256, 10.196, 10.468], [9.18, 1.547, 6.326], [5.354, 10.309, 10.448], [6.654, 5.392, 6.58], [9.652, 5.417, 14.083], [2.401, 10.088, 12.094], [1.204, 1.643, 9.077], [1.045, 0.166, 12.781], [6.611, 5.192, 13.385], [4.168, 9.092, 18.945], [8.687, 4.283, 11.732], [7.882, 5.614, 7.586], [3.874, 9.891, 6.61], [2.011, 6.292, 9.075], [0.188, 7.159, 12.367], [7.496, 6.191, 10.717], [5.508, 2.968, 6.443], [2.515, 5.887, 12.185], [10.183, 0.298, 5.976], [0.75, 9.684, 6.539], [4.953, 0.424, 5.908], [7.262, 7.426, 9.694], [9.308, 1.839, 7.924], [2.378, 4.533, 11.301], [10.191, 10.508, 10.548], [1.076, 3.762, 11.932], [0.666, 5.363, 5.467], [6.073, 1.426, 6.59], [3.725, 6.947, 6.773], [9.153, 5.271, 6.741], [5.13, 4.514, 8.581], [1.986, 4.844, 9.748], [10.035, 3.371, 11.562], [10.303, 4.247, 6.283], [4.221, 5.457, 6.315], [9.918, 3.372, 9.963], [0.986, 0.08, 9.526], [9.038, 10.148, 13.09], [7.611, 4.6, 10.47], [3.804, 10.355, 8.174], [9.714, 1.979, 12.264], [2.442, 7.147, 5.837], [4.506, 8.368, 6.536], [0.769, 9.697, 8.172], [0.193, 8.203, 6.073], [5.991, 8.917, 10.896], [7.846, 2.98, 15.012], [7.91, 7.113, 8.236], [4.909, 0.551, 9.124], [2.482, 8.502, 12.472], [7.689, 4.542, 8.807], [4.408, 2.047, 9.559], [3.37, 6.848, 8.369], [3.637, 0.386, 12.661], [2.714, 4.675, 17.007], [10.078, 0.405, 12.136], [0.572, 6.44, 24.023], [0.564, 2.437, 22.455], [0.572, 4.963, 22.639], [4.07, 1.186, 24.035], [7.36, 0.753, 18.901], [4.248, 2.837, 16.819], [2.321, 5.289, 24.455], [0.573, 2.391, 20.339], [4.012, 3.604, 18.94], [9.017, 8.632, 16.972], [5.819, 3.849, 22.929], [5.822, 0.037, 24.462], [0.568, 1.182, 24.035], [7.568, 10.216, 22.641], [7.469, 6.23, 18.56], [2.345, 3.581, 20.82], [2.317, 6.336, 20.658], [8.328, 0.558, 15.943], [5.82, 4.874, 19.021], [4.013, 2.202, 20.353], [7.57, 6.438, 24.026], [4.066, 7.686, 22.448], [0.57, 10.218, 22.634], [9.352, 5.029, 18.791], [2.318, 2.479, 24.409], [7.565, 2.439, 22.449], [3.144, 0.957, 16.492], [0.36, 7.443, 16.912], [5.822, 7.728, 24.403], [7.569, 1.187, 24.033], [4.071, 10.214, 22.646], [2.32, 3.847, 22.933], [7.149, 8.756, 18.729], [5.774, 0.987, 20.869], [2.297, 8.853, 20.809], [6.266, 0.813, 14.386], [5.82, 9.1, 22.931], [9.319, 9.103, 22.919], [8.628, 9.38, 14.835], [2.31, 4.94, 19.118], [7.379, 5.995, 15.868], [4.07, 6.433, 24.03], [2.314, 7.731, 24.4], [9.312, 2.483, 24.411], [7.566, 7.688, 22.44], [0.683, 7.711, 20.308], [3.954, 6.199, 18.757], [9.321, 5.294, 24.453], [4.069, 4.962, 22.64], [4.554, 1.076, 18.713], [9.32, 7.734, 24.39], [3.994, 7.554, 20.324], [4.066, 2.435, 22.45], [2.318, 9.1, 22.925], [5.806, 6.355, 20.486], [9.711, 5.821, 17.014], [0.839, 6.434, 18.713], [5.834, 8.869, 20.847], [7.558, 7.45, 20.328], [9.321, 0.039, 24.451], [5.82, 5.287, 24.454], [9.296, 8.865, 20.626], [2.172, 1.226, 19.768], [7.667, 2.31, 20.267], [2.315, 0.037, 24.454], [5.854, 3.524, 20.688], [7.569, 4.966, 22.638], [0.572, 7.688, 22.437], [5.817, 2.48, 24.404], [9.318, 3.851, 22.934], [5.324, 7.502, 17.138], [0.72, 9.064, 18.416], [10.322, 7.941, 14.892], [6.342, 3.632, 10.724], [4.01, 3.029, 14.95], [8.257, 7.583, 13.544], [7.103, 7.543, 16.99], [6.052, 7.213, 13.707], [9.294, 3.521, 20.84], [4.452, 6.442, 14.835], [3.85, 6.186, 16.527], [6.849, 8.575, 15.367], [6.076, 2.029, 16.699], [9.594, 1.195, 19.794], [7.902, 4.774, 14.535], [5.782, 10.272, 19.418], [7.666, 3.739, 18.84], [9.148, 9.997, 18.665], [9.323, 6.352, 20.313], [4.228, 1.09, 14.39], [5.561, 8.594, 12.386], [7.622, 8.797, 10.519], [2.338, 7.38, 16.551], [0.538, 3.786, 18.876], [5.307, 4.728, 17.067], [2.617, 10.334, 18.171]]}, "run_times": ["melt and quench of 2 cells with the learned potential PET-MAD, 64 runs (168 atoms): 4,223 to 6,777 s each on 4 vCPUs (AMD EPYC).", "r²SCAN relaxation, 127 runs (168 atoms): 143 to 1,041 s each on 16 vCPUs (AMD EPYC, Intel Xeon).", "HSE06 single point, 4 runs (168 atoms): 606 to 761 s each on 16 vCPUs (AMD EPYC, Intel Xeon)."]}